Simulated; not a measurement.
{"formula": "Ce(AsO4)F", "space_group": "Pnma", "property": "infrared spectrum", "method": {"name": "r²SCAN, from the harmonic vibrations at Γ and the Born charges", "program": "dft", "known_error": "In our tests of r²SCAN on 200 measured infrared and Raman lines of 41 crystals, half of the frequencies were within 1.6% and nine in ten within 7%, soft ones worst, but no intensity was compared with a measurement."}, "notes": ["By symmetry, the optical modes are 13Ag + 8B1g + 13B2g + 8B3g, seen in Raman spectra alone; 12B1u + 7B2u + 12B3u, seen in infrared spectra alone; and 8Au, seen in neither.", "Only a few kinds of bond are examined in naming a mode's motion, so it may also stretch others.", "The lines are at their harmonic, transverse frequencies. Stability away from Γ wasn't calculated. Intensities are areas, averaged over directions and for a mole of the formula as it's written. A relative one has the largest as 100, and is null where symmetry forbids the line. Brackets give the direction of the field that is absorbed. Only the main shares of the kinetic energy are given.", "The remaining notes are on the crystal's structure and ground state.", "The gap in r²SCAN is typically 20 to 30% too narrow, by our tests."], "structure": {"cell": {"a": 8.727, "b": 7.115, "c": 6.642}, "sites": [["Ce", "4c", 0.0462, 0.25, 0.1487], ["As", "4c", 0.3975, 0.25, 0.8238], ["O", "4c", 0.0213, 0.25, 0.4843], ["O", "4c", 0.2154, 0.25, 0.8995], ["O", "8d", 0.0703, 0.5679, 0.1639], ["F", "4c", 0.2923, 0.25, 0.2984]], "relaxed_in": "r²SCAN", "starting_structure": "a measured one from the Crystallography Open Database"}, "values": {"infrared_active_lines": 31, "strongest_line_cm-1": 734, "its_intensity_km_per_mol": 1536, "total_intensity_km_per_mol": 7428, "highest_polar_longitudinal_frequency_cm-1": 936, "lines": [{"frequency_cm-1": 50, "symmetry": "Au", "relative_intensity": null, "raman_active": false, "kinetic_energy": "O 80%", "motion": "turns AsO₄ groups"}, {"frequency_cm-1": 54, "symmetry": "Au", "relative_intensity": null, "raman_active": false, "kinetic_energy": "Ce 48%, O 33%, As 16%"}, {"frequency_cm-1": 56, "symmetry": "Ag", "relative_intensity": null, "raman_active": true, "kinetic_energy": "Ce 46%, As 28%, O 21%"}, {"frequency_cm-1": 66, "symmetry": "B1g", "relative_intensity": null, "raman_active": true, "kinetic_energy": "F 39%, O 33%, As 18%"}, {"frequency_cm-1": 80, "symmetry": "B3g", "relative_intensity": null, "raman_active": true, "kinetic_energy": "O 58%, F 35%"}, {"frequency_cm-1": 81, "symmetry": "B2u (∥ b)", "relative_intensity": 0, "raman_active": false, "kinetic_energy": "F 64%, O 30%"}, {"frequency_cm-1": 81, "symmetry": "B3u (∥ a)", "relative_intensity": 2, "raman_active": false, "kinetic_energy": "Ce 58%, As 27%"}, {"frequency_cm-1": 86, "symmetry": "Ag", "relative_intensity": null, "raman_active": true, "kinetic_energy": "Ce 69%, As 19%"}, {"frequency_cm-1": 87, "symmetry": "B3g", "relative_intensity": null, "raman_active": true, "kinetic_energy": "O 40%, Ce 38%, As 21%"}, {"frequency_cm-1": 90, "symmetry": "B2g", "relative_intensity": null, "raman_active": true, "kinetic_energy": "Ce 59%, As 19%"}, {"frequency_cm-1": 100, "symmetry": "B1g", "relative_intensity": null, "raman_active": true, "kinetic_energy": "O 57%, Ce 40%", "motion": "turns AsO₄ groups"}, {"frequency_cm-1": 112, "symmetry": "B3g", "relative_intensity": null, "raman_active": true, "kinetic_energy": "O 46%, F 33%, As 15%"}, {"frequency_cm-1": 116, "symmetry": "Au", "relative_intensity": null, "raman_active": false, "kinetic_energy": "F 86%"}, {"frequency_cm-1": 138, "symmetry": "B1g", "relative_intensity": null, "raman_active": true, "kinetic_energy": "F 57%, As 25%"}, {"frequency_cm-1": 141, "symmetry": "B1u (∥ c)", "relative_intensity": 4, "raman_active": false, "kinetic_energy": "As 47%, O 42%", "motion": "shifts AsO₄ groups"}, {"frequency_cm-1": 143, "symmetry": "B2g", "relative_intensity": null, "raman_active": true, "kinetic_energy": "As 45%, O 42%", "motion": "shifts AsO₄ groups"}, {"frequency_cm-1": 151, "symmetry": "Ag", "relative_intensity": null, "raman_active": true, "kinetic_energy": "Ce 58%, O 33%"}, {"frequency_cm-1": 155, "symmetry": "B3u (∥ a)", "relative_intensity": 12, "raman_active": false, "kinetic_energy": "Ce 47%, O 42%"}, {"frequency_cm-1": 160, "symmetry": "B3g", "relative_intensity": null, "raman_active": true, "kinetic_energy": "O 53%, F 28%, Ce 20%"}, {"frequency_cm-1": 162, "symmetry": "Au", "relative_intensity": null, "raman_active": false, "kinetic_energy": "O 69%, Ce 21%"}, {"frequency_cm-1": 168, "symmetry": "B1g", "relative_intensity": null, "raman_active": true, "kinetic_energy": "O 82%", "motion": "turns AsO₄ groups"}, {"frequency_cm-1": 169, "symmetry": "B2u (∥ b)", "relative_intensity": 20, "raman_active": false, "kinetic_energy": "O 41%, Ce 37%, F 17%"}, {"frequency_cm-1": 173, "symmetry": "B2g", "relative_intensity": null, "raman_active": true, "kinetic_energy": "Ce 65%, O 19%"}, {"frequency_cm-1": 177, "symmetry": "B3u (∥ a)", "relative_intensity": 0, "raman_active": false, "kinetic_energy": "F 38%, O 35%"}, {"frequency_cm-1": 177, "symmetry": "B1u (∥ c)", "relative_intensity": 5, "raman_active": false, "kinetic_energy": "Ce 73%"}, {"frequency_cm-1": 181, "symmetry": "B2u (∥ b)", "relative_intensity": 1, "raman_active": false, "kinetic_energy": "O 92%", "motion": "turns AsO₄ groups"}, {"frequency_cm-1": 188, "symmetry": "Ag", "relative_intensity": null, "raman_active": true, "kinetic_energy": "F 56%, O 32%"}, {"frequency_cm-1": 200, "symmetry": "B3u (∥ a)", "relative_intensity": 7, "raman_active": false, "kinetic_energy": "O 40%, F 32%, As 22%"}, {"frequency_cm-1": 206, "symmetry": "B2g", "relative_intensity": null, "raman_active": true, "kinetic_energy": "O 72%"}, {"frequency_cm-1": 206, "symmetry": "B1u (∥ c)", "relative_intensity": 17, "raman_active": false, "kinetic_energy": "O 60%, F 22%"}, {"frequency_cm-1": 213, "symmetry": "Ag", "relative_intensity": null, "raman_active": true, "kinetic_energy": "O 42%, As 41%", "motion": "shifts AsO₄ groups"}, {"frequency_cm-1": 216, "symmetry": "B2g", "relative_intensity": null, "raman_active": true, "kinetic_energy": "F 57%, O 23%"}, {"frequency_cm-1": 220, "symmetry": "B1u (∥ c)", "relative_intensity": 9, "raman_active": false, "kinetic_energy": "F 54%, O 38%"}, {"frequency_cm-1": 223, "symmetry": "Ag", "relative_intensity": null, "raman_active": true, "kinetic_energy": "O 57%, F 28%"}, {"frequency_cm-1": 226, "symmetry": "Au", "relative_intensity": null, "raman_active": false, "kinetic_energy": "O 73%, Ce 18%", "motion": "stretches Ce–O"}, {"frequency_cm-1": 229, "symmetry": "B2u (∥ b)", "relative_intensity": 32, "raman_active": false, "kinetic_energy": "O 80%", "motion": "turns AsO₄ groups"}, {"frequency_cm-1": 238, "symmetry": "B3u (∥ a)", "relative_intensity": 3, "raman_active": false, "kinetic_energy": "O 55%, F 23%, Ce 20%"}, {"frequency_cm-1": 241, "symmetry": "B1u (∥ c)", "relative_intensity": 13, "raman_active": false, "kinetic_energy": "Ce 47%, O 29%, As 17%"}, {"frequency_cm-1": 250, "symmetry": "B1g", "relative_intensity": null, "raman_active": true, "kinetic_energy": "O 73%, Ce 23%", "motion": "turns AsO₄ groups"}, {"frequency_cm-1": 251, "symmetry": "B3g", "relative_intensity": null, "raman_active": true, "kinetic_energy": "O 57%, Ce 29%", "motion": "stretches Ce–O"}, {"frequency_cm-1": 254, "symmetry": "B2g", "relative_intensity": null, "raman_active": true, "kinetic_energy": "Ce 39%, O 31%, As 23%"}, {"frequency_cm-1": 261, "symmetry": "B2u (∥ b)", "relative_intensity": 0, "raman_active": false, "kinetic_energy": "O 99%", "motion": "bends AsO₄ groups"}, {"frequency_cm-1": 282, "symmetry": "B1g", "relative_intensity": null, "raman_active": true, "kinetic_energy": "O 98%", "motion": "bends AsO₄ groups"}, {"frequency_cm-1": 283, "symmetry": "Au", "relative_intensity": null, "raman_active": false, "kinetic_energy": "O 73%, As 24%", "motion": "bends AsO₄ groups"}, {"frequency_cm-1": 298, "symmetry": "B3u (∥ a)", "relative_intensity": 44, "raman_active": false, "kinetic_energy": "F 81%", "motion": "stretches Ce–F"}, {"frequency_cm-1": 299, "symmetry": "B3g", "relative_intensity": null, "raman_active": true, "kinetic_energy": "O 99%", "motion": "bends AsO₄ groups"}, {"frequency_cm-1": 306, "symmetry": "Ag", "relative_intensity": null, "raman_active": true, "kinetic_energy": "F 72%, O 22%", "motion": "stretches Ce–F"}, {"frequency_cm-1": 323, "symmetry": "B2u (∥ b)", "relative_intensity": 9, "raman_active": false, "kinetic_energy": "O 52%, As 43%", "motion": "bends AsO₄ groups"}, {"frequency_cm-1": 335, "symmetry": "B1u (∥ c)", "relative_intensity": 9, "raman_active": false, "kinetic_energy": "O 76%, F 21%", "motion": "bends AsO₄ groups"}, {"frequency_cm-1": 336, "symmetry": "B2g", "relative_intensity": null, "raman_active": true, "kinetic_energy": "O 76%, F 20%", "motion": "bends AsO₄ groups"}, {"frequency_cm-1": 346, "symmetry": "Au", "relative_intensity": null, "raman_active": false, "kinetic_energy": "O 77%, As 19%", "motion": "bends AsO₄ groups"}, {"frequency_cm-1": 355, "symmetry": "B1u (∥ c)", "relative_intensity": 6, "raman_active": false, "kinetic_energy": "F 61%, O 24%", "motion": "stretches Ce–F"}, {"frequency_cm-1": 362, "symmetry": "Ag", "relative_intensity": null, "raman_active": true, "kinetic_energy": "O 81%, F 17%", "motion": "bends AsO₄ groups"}, {"frequency_cm-1": 363, "symmetry": "B3g", "relative_intensity": null, "raman_active": true, "kinetic_energy": "O 62%, As 32%", "motion": "bends AsO₄ groups"}, {"frequency_cm-1": 371, "symmetry": "B2g", "relative_intensity": null, "raman_active": true, "kinetic_energy": "F 71%, O 25%", "motion": "stretches Ce–F"}, {"frequency_cm-1": 381, "symmetry": "B1g", "relative_intensity": null, "raman_active": true, "kinetic_energy": "O 61%, As 29%", "motion": "bends AsO₄ groups"}, {"frequency_cm-1": 386, "symmetry": "Ag", "relative_intensity": null, "raman_active": true, "kinetic_energy": "O 65%, As 30%", "motion": "bends AsO₄ groups"}, {"frequency_cm-1": 388, "symmetry": "B3u (∥ a)", "relative_intensity": 0, "raman_active": false, "kinetic_energy": "O 81%", "motion": "bends AsO₄ groups"}, {"frequency_cm-1": 391, "symmetry": "B3u (∥ a)", "relative_intensity": 0, "raman_active": false, "kinetic_energy": "O 65%, As 24%", "motion": "bends AsO₄ groups"}, {"frequency_cm-1": 422, "symmetry": "Ag", "relative_intensity": null, "raman_active": true, "kinetic_energy": "O 71%, As 24%", "motion": "bends AsO₄ groups"}, {"frequency_cm-1": 427, "symmetry": "B2g", "relative_intensity": null, "raman_active": true, "kinetic_energy": "O 71%, As 21%", "motion": "bends AsO₄ groups"}, {"frequency_cm-1": 431, "symmetry": "B3u (∥ a)", "relative_intensity": 2, "raman_active": false, "kinetic_energy": "O 72%, As 27%", "motion": "bends AsO₄ groups"}, {"frequency_cm-1": 434, "symmetry": "B1u (∥ c)", "relative_intensity": 0, "raman_active": false, "kinetic_energy": "O 75%, As 21%", "motion": "bends AsO₄ groups"}, {"frequency_cm-1": 437, "symmetry": "B2g", "relative_intensity": null, "raman_active": true, "kinetic_energy": "O 65%, As 23%", "motion": "bends AsO₄ groups"}, {"frequency_cm-1": 449, "symmetry": "B1u (∥ c)", "relative_intensity": 8, "raman_active": false, "kinetic_energy": "O 59%, As 22%, F 16%", "motion": "bends AsO₄ groups"}, {"frequency_cm-1": 733, "symmetry": "Au", "relative_intensity": null, "raman_active": false, "kinetic_energy": "O 83%, As 17%", "motion": "stretches As–O antisymmetrically"}, {"frequency_cm-1": 734, "symmetry": "B2u (∥ b)", "relative_intensity": 100, "raman_active": false, "kinetic_energy": "O 84%, As 16%", "motion": "stretches As–O antisymmetrically"}, {"frequency_cm-1": 768, "symmetry": "B3g", "relative_intensity": null, "raman_active": true, "kinetic_energy": "O 85%", "motion": "stretches As–O antisymmetrically"}, {"frequency_cm-1": 769, "symmetry": "B1g", "relative_intensity": null, "raman_active": true, "kinetic_energy": "O 84%, As 16%", "motion": "stretches As–O antisymmetrically"}, {"frequency_cm-1": 785, "symmetry": "B1u (∥ c)", "relative_intensity": 53, "raman_active": false, "kinetic_energy": "O 82%, As 18%", "motion": "stretches As–O antisymmetrically"}, {"frequency_cm-1": 802, "symmetry": "Ag", "relative_intensity": null, "raman_active": true, "kinetic_energy": "O 84%, As 16%", "motion": "stretches As–O antisymmetrically"}, {"frequency_cm-1": 806, "symmetry": "B2g", "relative_intensity": null, "raman_active": true, "kinetic_energy": "O 82%, As 18%", "motion": "stretches As–O antisymmetrically"}, {"frequency_cm-1": 809, "symmetry": "B3u (∥ a)", "relative_intensity": 68, "raman_active": false, "kinetic_energy": "O 82%, As 18%", "motion": "stretches As–O antisymmetrically"}, {"frequency_cm-1": 809, "symmetry": "Ag", "relative_intensity": null, "raman_active": true, "kinetic_energy": "O 82%, As 18%", "motion": "stretches As–O antisymmetrically"}, {"frequency_cm-1": 858, "symmetry": "B1u (∥ c)", "relative_intensity": 45, "raman_active": false, "kinetic_energy": "O 85%", "motion": "stretches As–O antisymmetrically"}, {"frequency_cm-1": 864, "symmetry": "B3u (∥ a)", "relative_intensity": 3, "raman_active": false, "kinetic_energy": "O 91%", "motion": "stretches As–O"}, {"frequency_cm-1": 880, "symmetry": "B2g", "relative_intensity": null, "raman_active": true, "kinetic_energy": "O 99%", "motion": "stretches As–O symmetrically"}, {"frequency_cm-1": 883, "symmetry": "B3u (∥ a)", "relative_intensity": 8, "raman_active": false, "kinetic_energy": "O 94%", "motion": "stretches As–O"}, {"frequency_cm-1": 892, "symmetry": "B1u (∥ c)", "relative_intensity": 0, "raman_active": false, "kinetic_energy": "O 95%", "motion": "stretches As–O"}, {"frequency_cm-1": 892, "symmetry": "Ag", "relative_intensity": null, "raman_active": true, "kinetic_energy": "O 100%", "motion": "stretches As–O symmetrically"}, {"frequency_cm-1": 916, "symmetry": "B2g", "relative_intensity": null, "raman_active": true, "kinetic_energy": "O 82%, As 16%", "motion": "stretches As–O antisymmetrically"}]}, "ground_state": {"method": "r²SCAN", "program": "dft", "energy_above_hull_meV_per_atom": 0, "magnetic_order": "none"}, "notes_on_the_results": {"notes": ["The Born charges, as means over directions and each element's atoms, are 5.96 for Ce, 4.71 for As, −2.29 for O and −1.50 for F. A line's dipole needn't follow from the mean Born charges, since their principal values run from −4.39 to −1.01 for O and from −3.18 to −0.61 for F."]}, "run_times": {"this_property": ["r²SCAN DFPT Γ-point phonons, permittivity and Born charges with their ground state (28 atoms, 36 k-points, 144-point k-mesh for the field's response in a reduced basis): 25 min on 16 vCPUs (Intel Xeon)."]}}